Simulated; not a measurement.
{"formula": "Pb2PoI2", "space_group": "R-3m", "property": "refractive index and optical absorption", "method": {"name": "r²SCAN+rVV10 by independent particles, moved to HSE06's gap, without excitons, local fields, phonons or spin–orbit coupling", "program": "dft", "known_error": "In our test on PbTe, whose gap spin–orbit coupling nearly closes, this method falsely made it a solar cell of 28% efficiency."}, "notes": ["The onsets share the error of HSE06's gap. In our tests on ten halides of Tl or Pb, HSE06 without spin–orbit coupling missed the measured gap by 0.3 eV on average, either way.", "In our tests on five halides of Tl or Pb, HSE06's gap with the coupling was 0.4 to 1.0 eV narrower than the measured one.", "The remaining notes are on the crystal's structure and ground state.", "Nearly all the compounds of Po from which the hull is built are copies of like elements' compounds, so a missing competing phase is likelier than usual.", "The ground state's two gaps alone don't show whether spin–orbit coupling has inverted the bands.", "Without spin–orbit coupling, the gap in r²SCAN+rVV10 of a compound of Pb, Bi or Po can be far wider than the real one, as it is in PbTe and Bi₂Te₃.", "With spin–orbit coupling a gap in r²SCAN+rVV10 is usually too narrow, unless the bands are inverted, so it needn't be nearer the real one than the gap without."], "caution": "Some of these results are doubtful; see the notes after them.", "values": {"refractive_index_at_long_wavelengths": 3.24, "electronic_permittivity": 10.5, "refractive_index_at_589_nm": 4.12, "refractive_index_at_589_nm_by_polarisation": {"across c": 4.24, "along c": 3.88}, "birefringence_at_long_wavelengths": 0.099, "birefringence_at_589_nm": 0.351, "abbe_number": null, "onset_of_direct_absorption_at_1_per_μm_eV": 2.1, "onset_above_band_gap_eV": 0.39, "onset_of_direct_absorption_at_10_per_μm_eV": 2.44, "direct_absorption_at_589_nm_per_μm": 1.0, "efficiency_of_an_ideal_solar_cell_0.5_μm_thick_by_direct_absorption_percent": 19.3}, "structure": {"cell": {"a": 4.622, "c": 32.485}, "sites": [["Pb", "6c", 0, 0, 0.3934], ["Po", "3a", 0, 0, 0], ["I", "6c", 0, 0, 0.2164]], "relaxed_in": "r²SCAN+rVV10", "starting_structure": "a guess, made by putting other elements into another crystal's structure, with its cell estimated from like compounds, by learned potentials and a fit to DFT's volumes"}, "ground_state": {"method": "r²SCAN+rVV10", "program": "dft", "energy_above_hull_meV_per_atom": 17, "magnetic_order": "none"}, "notes_on_the_results": {"notes": ["Spin–orbit coupling takes much of HSE06's gap, so this spectrum, which lacks it, may be far from the real one.", "Every transition is moved up by 0.18 eV, which makes the least direct gap 1.71 eV, as in HSE06. That is also its band gap.", "The transition across r²SCAN+rVV10's least direct gap, at Γ, is weak: its Kane energy 2|p|²/m is 0.50 eV, as a mean over polarisations (0.00 across c and 1.5 along c). The first transition at that point whose mean Kane energy is 1 eV or more lies 0.50 eV higher.", "Direct absorption that is under 1 per μm, but can still matter in a thick piece, begins at the least direct gap of 1.71 eV.", "Some polarisation reaches 1 per μm at 1.92 eV, and at 2.17 eV all of them do, a spread of 0.25 eV. By axis, it is first reached at 2.17 eV across c and 1.92 eV along c.", "Up to 9 eV, the mean ε₂, smoothed by 0.1 eV, has peaks of 38 at 3.3 eV and 4.7 at 7.5 eV.", "Light of 589 nm lies above the direct gap, so the index there is the real part of a complex one, which we haven't tested and which can change fast with the wavelength. The mean index rises by 1.0897 from 656 to 486 nm, for an Abbe number of 2.9, which doesn't count, since the crystal absorbs at or near those wavelengths.", "Sunlight (AM1.5G) offers 22.3 mA/cm² above the band gap of 1.71 eV, of which a film 500 nm thick on a mirror, with no reflection at its front, absorbs 15.0. With only the radiative loss of a perfect absorber with that gap, a film's efficiency would be 19.3%.", "Local fields would lower the index and the absorption most for light polarised perpendicular to its layers. In our tests on four layered semiconductors, that index less the one within the layers was 0.2 to 0.6 too high, so a large birefringence may be half the real one, and a small one many times too small or of the wrong sign. If p, d or f levels of Pb, Po and I form a band edge, spin–orbit coupling mixes them, which can brighten a weak or forbidden transition, though not one that parity forbids, and can shrink the spread between polarisations.", "Spin–orbit coupling, which is left out, narrows the least direct gap by 1.18 eV, and may move the onsets by as much. The absorption at 589 nm could then be much stronger. A solar cell's efficiency could be far from this one.", "Spin–orbit coupling may invert these bands, which would make this spectrum's edge false."]}, "run_times": {"this_property": ["HSE06 single point with band energies (5 atoms, 50 k-points, bands at 2 k-points): 36 s on 16 vCPUs (Intel Xeon).", "r²SCAN+rVV10 single point with independent-particle optics, 2 runs (5 atoms, 100 k-points): 24 s (1 k-point for the optics, 12 empty bands) and 2.6 min (34 empty bands, k·p interpolation between the k-points) on 4 vCPUs (Intel Xeon).", "Together these used 22 vCPU-minutes."]}}